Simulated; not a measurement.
{"material": "amorphous Si₄O₅N₂", "defect": "Y in place of Si", "method": "These results are calculated by density functional theory, in the hybrid HSE06 unless a key names another functional. The film is modelled by 6 periodic cells, with no surface, which were chosen from 32 for a low energy, a wide gap and few dangling bonds. First learned NEP potentials quenched them from the melt at about 4 K/ps and a chosen density, with springs against gas molecules, and the learned PET-MAD-S 1.6 annealed those. r²SCAN then aged each by keeping whichever of over 100 local disturbances lowered it, and r²SCAN+rVV10 relaxed it to zero stress. Plain r²SCAN then relaxed its atoms once more. Each site is a random Si atom of a cell. The film only relaxes about the defect, and isn't melted or annealed with it, so an impurity that was there during growth may be bonded otherwise. Our plane-wave PAW DFT code relaxed each charge at fixed volume and spin, first in r²SCAN (500 eV) from distorted starts and from the neighbouring charges' structures, and then in HSE06 (450 eV) from the best of those, at the k-point (¼, ¼, ¼), with Γ too for the band edges. Spin–orbit coupling and zero-point motion are left out. Charged cells have Kumagai and Oba's correction, and vertical levels that of Gake et al., both in our own code, with the film's dielectric constants from perturbation theory in r²SCAN, at Γ in one to three of its cells.", "known_error": "In our tests, mostly on vacancies, H and main-group guests in oxides and nitrides, a site's thermodynamic level in HSE06 moved by 0.05 eV in VASP at the same structures (root mean square), by 0.2 in a cell four times as large, and by 0.2 with 60% more starts, which moved a mean of six sites by 0.1. Most hardly moved, and a few by 1 eV or more. Those starts moved HSE06's vertical levels by 0.4 eV, and formation energies in both HSE06 and r²SCAN by 0.2, apart from two sites in Si₃N₄. Where we compared them, HSE06's gaps of such cells lay from about 1.5 eV under measured ones (SiO₂ and AlN) to about 1 over (Nb₂O₅), so whether a level near an edge is in a real film's gap isn't settled.", "check_against_measurements": "We found no measured level of an identified defect in an amorphous nitride. In HSE06, eleven vertical levels in amorphous oxides were 0.9 eV from measured absorption, photoemission and detrapping energies (root mean square), which misses our bar of 0.6, though an absorption also has the attraction that these leave out. The error in a change was 1.2 eV, against 2.1 for predicting none. HSE06's thermodynamic levels in two silicate glasses failed against redox potentials in melts: under 80% of pairs were in order, and changes were worse than predicting none. A melt compensates each charge and these cells don't, and the errors follow the defect's charge, by about 1 eV for each unit.", "warnings": ["Some of these results are doubtful; see the notes after them."], "definitions": "A level is the Fermi level at which two relaxed charges are equal in energy, whatever barrier lies between them. A vertical level keeps the atoms of its first charge, and has no attraction between electron and hole. Each method's edges are its own highest filled and lowest empty levels of the same cell with nothing added. They can be tail states, and they and the film's own traps can lie on the miscoordinated atoms that a fast quench leaves. U is the level at which a charge gains an electron less that at which it loses one. It is given only at sites where every carrier is on or beside the defect, and the spin on the Y changes in both steps with no bond between anions made or broken, so its mean needn't be the difference of the mean levels. A carrier counts as spread if under about half of it lies in a sphere of 15 atoms' volume. So small a cell can't hold a shallow, hydrogen-like state. A state with no unpaired electron is spin-restricted. Each method has its own state of each charge, which is the lowest that it found, except that one with a spread carrier has to be 0.7 eV lower to count, and one with a carrier trapped elsewhere 0.5 eV. Charges that weren't tried can be lower, as the film itself can trap further carriers. A bond is any contact within 0.45 Å of the covalent radii's sum that no third atom bridges at over 80°. Formation energies have the Fermi level at the method's own valence edge, and exchange atoms with hcp Y and Si. They leave out what the glass itself gained, where undoing the defect shows a gain. If the Y held all the change, its formal valence would be the charge plus 4. An atom's spin or share is that in its Voronoi cell.", "charges_tried": ["0", "−1"], "site": "6 of 6", "place_angstrom": [5.31, 1.65, 8.22], "bonds_of_the_Si_that_was_there_in_r2scan": "O at 1.59, O at 1.65, N at 1.69, N at 1.75 Å", "the_host_cells_atoms_by_number_of_bonds_in_r2scan": {"N": {"2": 1, "3": 19}, "O": {"2": 50}, "Si": {"3": 1, "4": 39}}, "structure_before_relaxing_made_from_the_r2scan_host": {"lattice_angstrom": [[11.639, 0.125, -0.219], [0.125, 11.409, -0.137], [-0.219, -0.137, 11.221]], "positions_angstrom": {"N1": [8.12, 10.41, 4.03], "N2": [9.36, 0.56, 6.52], "N3": [5.11, 6.68, 9.82], "N4": [4.92, 9.62, 1.82], "N5": [10.39, 4.58, 4.05], "N6": [7.69, 3.04, 0.42], "N7": [8.94, 5.2, 1.93], "N8": [-0.1, 7.8, 9.24], "N9": [3.77, 2.01, 8.81], "N10": [6.03, 2.82, 7.15], "N11": [2.62, 10.43, 1.35], "N12": [6.72, 1.04, 2.52], "N13": [0.15, 7.5, 0.45], "N14": [10.82, 1.34, 8.37], "N15": [5.14, 2.8, 1.83], "N16": [5.77, 8.65, 4.25], "N17": [9.09, 8.79, 10.3], "N18": [6.52, 9.17, 8.76], "N19": [7.24, 10.09, 6.27], "N20": [10.32, 3.21, 6.05], "O21": [1.63, 0.79, 9.92], "O22": [9.0, 10.52, 8.47], "O23": [10.14, 2.74, 1.54], "O24": [1.78, 6.83, 2.58], "O25": [3.99, 0.15, 11.02], "O26": [11.39, 1.98, 3.76], "O27": [6.8, 8.66, 0.02], "O28": [10.94, 6.97, 2.81], "O29": [6.47, 1.94, 9.36], "O30": [1.51, 8.33, 7.02], "O31": [6.81, 4.61, 9.1], "O32": [7.72, 3.83, 5.15], "O33": [6.71, 7.11, 2.31], "O34": [9.65, 4.24, 10.77], "O35": [1.25, 3.5, 5.06], "O36": [3.26, 4.7, 9.05], "O37": [4.26, 7.05, 2.67], "O38": [3.21, 3.71, 6.64], "O39": [8.88, 7.87, 1.41], "O40": [0.13, 2.66, 10.81], "O41": [3.54, 6.96, 7.78], "O42": [3.2, 2.75, 0.05], "O43": [8.24, 10.43, 1.23], "O44": [1.72, 5.82, 6.23], "O45": [9.09, 5.71, 6.29], "O46": [4.17, 9.08, 10.32], "O47": [1.31, 2.94, 8.44], "O48": [11.62, 4.85, 1.42], "O49": [5.34, 0.11, 7.84], "O50": [7.44, 6.06, 0.03], "O51": [4.67, 9.39, 6.62], "O52": [8.29, 7.85, 5.11], "O53": [3.16, 5.06, 4.18], "O54": [0.12, 10.09, -0.1], "O55": [5.31, 2.63, 4.48], "O56": [4.01, 0.62, 3.23], "O57": [0.45, 9.22, 2.4], "O58": [0.14, 0.42, 1.9], "O59": [3.25, 4.86, 1.61], "O60": [8.62, 7.87, 7.78], "O61": [3.39, 7.6, 5.29], "O62": [9.38, 0.69, 2.84], "O63": [10.71, 7.83, 6.32], "O64": [7.2, 1.27, 5.3], "O65": [5.22, 4.52, -0.13], "O66": [11.38, 10.12, 7.49], "O67": [0.38, 5.12, 10.25], "O68": [3.37, 9.87, 4.19], "O69": [2.34, 6.84, 10.17], "O70": [8.63, 2.96, 8.0], "Si71": [11.46, 4.39, -0.17], "Si72": [0.51, 1.89, 9.44], "Si73": [4.17, 3.78, 0.84], "Si74": [3.1, 5.95, 2.8], "Si75": [10.68, 1.49, 2.4], "Si76": [2.38, 4.53, 5.5], "Si77": [6.56, 2.73, 5.54], "Si78": [10.83, 8.68, 10.42], "Si79": [4.06, 10.2, 0.36], "Si80": [3.13, 1.33, 10.28], "Si81": [7.97, 6.51, 1.48], "Si82": [9.78, 2.12, 7.2], "Si83": [5.96, 10.03, 7.37], "Si84": [7.32, 9.12, 4.83], "Si85": [7.12, 3.17, 8.47], "Si86": [9.25, 4.4, 5.37], "Si87": [10.52, 5.41, 2.57], "Si88": [3.54, 6.28, 9.24], "Si89": [11.34, 3.29, 4.67], "Si90": [5.46, 8.11, 2.62], "Si91": [0.43, 7.6, 2.13], "Si92": [8.14, 11.36, 5.52], "Si93": [6.05, 5.34, 10.33], "Si94": [9.06, 3.79, 0.85], "Si95": [4.32, 8.9, 5.12], "Si96": [8.29, 9.09, 8.79], "Si97": [2.52, 7.18, 6.57], "Si98": [2.87, 3.36, 8.21], "Si99": [8.32, 9.03, 0.45], "Si100": [0.73, 6.69, 10.3], "Si101": [0.03, 8.41, 7.64], "Si102": [8.13, 11.3, 2.59], "Si103": [9.18, 7.32, 6.36], "Si104": [0.88, 10.41, 1.33], "Si105": [5.59, 8.34, 9.97], "Si106": [10.26, 11.23, 7.73], "Si107": [6.69, 2.3, 1.39], "Si108": [5.2, 1.7, 3.16], "Si109": [3.7, 10.49, 2.74], "Y110": [5.31, 1.65, 8.22]}}, "gap_in_hse06_ev": 5.7, "gap_in_r2scan_ev": 4.69, "levels": [{"charges": "0/−1", "above_valence_edge_in_hse06_ev": 1.66, "below_conduction_edge_in_hse06_ev": 4.04, "above_valence_edge_in_r2scan_ev": 1.08, "notes_on_hse06": ["Here the spin changes on the atoms beside the Y, and hardly on the Y itself."]}], "vertical_levels": [{"from_charge": "0", "to_charge": "−1", "above_valence_edge_in_hse06_ev": 3.05, "below_conduction_edge_in_hse06_ev": 2.65}, {"from_charge": "−1", "to_charge": "0", "above_valence_edge_in_hse06_ev": 0.53, "below_conduction_edge_in_hse06_ev": 5.17}], "states_in_hse06": [{"charge": "0", "unpaired_electrons": 1, "carriers": "on or beside the defect", "lowest_of_the_charges_tried_at_fermi_levels": "below 1.66 eV", "formation_energy_in_r2scan_ev": 1.83, "bonds_of_the_added_Y": "O at 2.03, O at 2.13, N at 2.13, N at 2.47, O at 2.62, O at 2.66 Å", "atoms_with_most_spin": [{"atom": "N10", "spin": 0.71, "from_the_added_atom_angstrom": 2.5, "bonds": "Si at 1.69, Si at 1.73, Y at 2.47 Å"}, {"atom": "O29", "spin": 0.24, "from_the_added_atom_angstrom": 2.1, "bonds": "Si at 1.58, Y at 2.13 Å"}], "other_minima": [{"uncorrected_energy_over_this_in_hse06_ev": 0.23, "unpaired_electrons": 1}], "unpaired_electrons_tried_in_either_method": [1], "starts": {"HSE06": 4, "r²SCAN": 9}, "largest_force_ev_per_angstrom": 0.019, "relaxed_positions_of_atoms_that_moved_over_0.15_angstrom": {"N1": [8.0, 10.56, 4.15], "N2": [9.24, 0.67, 6.54], "N5": [10.64, 4.59, 3.98], "N6": [7.72, 2.96, 0.3], "N9": [3.6, 2.14, 8.95], "N10": [6.3, 3.63, 6.76], "N19": [7.09, 10.17, 6.36], "O22": [9.03, 10.4, 8.38], "O29": [6.6, 2.02, 8.55], "O32": [8.03, 3.72, 4.65], "O35": [1.41, 3.37, 5.05], "O36": [3.04, 4.8, 9.08], "O42": [3.06, 2.69, 0.21], "O43": [8.22, 10.31, 1.36], "O45": [9.05, 5.72, 6.08], "O47": [1.14, 2.98, 8.39], "O49": [4.97, -0.19, 8.13], "O50": [7.27, 5.93, 0.19], "O51": [4.67, 9.16, 6.65], "O55": [5.41, 2.76, 4.34], "O64": [6.91, 1.38, 5.62], "O65": [5.12, 4.4, -0.24], "O66": [11.35, 10.17, 7.32], "O70": [8.79, 3.26, 7.9], "Si77": [6.75, 2.97, 5.26], "Si83": [5.84, 9.93, 7.5], "Si85": [7.22, 3.45, 8.22], "Si86": [9.44, 4.42, 5.21], "Si89": [11.49, 3.25, 4.62], "Si92": [7.98, 11.46, 5.65], "Si98": [2.71, 3.41, 8.34], "Y110": [4.9, 1.68, 7.33]}}, {"charge": "−1", "unpaired_electrons": 0, "lowest_of_the_charges_tried_at_fermi_levels": "above 1.66 eV", "formation_energy_in_r2scan_ev": 2.91, "correction_included_in_hse06_ev": 0.2, "bonds_of_the_added_Y": "O at 2.07, O at 2.08, N at 2.16, N at 2.40, O at 2.60, O at 2.76 Å", "unpaired_electrons_tried_in_either_method": [0], "starts": {"HSE06": 1, "r²SCAN": 7}, "largest_force_ev_per_angstrom": 0.029, "relaxed_positions_of_atoms_that_moved_over_0.15_angstrom": {"N1": [7.99, 10.57, 4.14], "N2": [9.22, 0.67, 6.52], "N5": [10.64, 4.58, 3.98], "N9": [3.55, 2.13, 8.95], "N10": [6.26, 3.71, 6.76], "N18": [6.54, 8.98, 8.79], "N19": [7.1, 10.16, 6.36], "N20": [10.46, 3.21, 5.98], "O22": [9.02, 10.39, 8.36], "O29": [6.62, 2.12, 8.82], "O31": [6.91, 4.76, 9.16], "O32": [8.05, 3.67, 4.67], "O33": [6.82, 7.2, 2.47], "O35": [1.42, 3.39, 4.99], "O36": [3.0, 4.79, 9.06], "O39": [8.93, 7.73, 1.31], "O42": [3.04, 2.68, 0.22], "O43": [8.2, 10.27, 1.37], "O45": [9.08, 5.71, 6.05], "O47": [1.1, 2.98, 8.38], "O49": [5.06, -0.18, 8.2], "O50": [7.18, 5.9, 0.28], "O51": [4.65, 9.21, 6.66], "O55": [5.43, 2.79, 4.33], "O64": [6.87, 1.38, 5.62], "O65": [5.11, 4.36, -0.29], "O66": [11.34, 10.19, 7.31], "O67": [0.3, 5.21, 10.16], "O70": [8.76, 3.27, 7.85], "Si77": [6.7, 3.04, 5.36], "Si83": [5.85, 9.94, 7.51], "Si85": [7.16, 3.48, 8.18], "Si86": [9.43, 4.38, 5.21], "Si89": [11.49, 3.25, 4.62], "Si92": [7.95, 11.49, 5.64], "Si98": [2.68, 3.39, 8.31], "Y110": [5.08, 1.75, 7.48]}}], "notes_on_the_results": {"warnings": ["HSE06 often shares a hole between two O in silica, as at five of our six sites of Al there, where spin resonance finds it on one."]}}